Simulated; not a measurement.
{"film": "amorphous HfO₂", "gas": "H₂S", "bond": "Hf–O", "reaction": "Hf–O + H₂S → Hf–SH + H–O", "method": "Plane-wave PAW DFT in VASP 6.6.1, at Γ, in fixed periodic cells with one molecule and no spin. The learned potential PET-MAD, with D3(BJ), proposed paths from each bond's roomiest sides, chose the bonds that DFT repeats, and chose the optimiser's steps. r²SCAN+rVV10 converged every minimum and saddle on its own forces at 400 eV, and relaxed down both sides of each saddle. Vibrations, and the energies that an outcome or a doubt quotes, are also at those settings. The other energies are single points at those structures, at 600 eV and with harder PAW datasets for most non-metals, in r²SCAN+rVV10, r²SCAN, rev-vdW-DF2 and PBE0-D3(BJ), of which the last three may prefer other structures. The top and the products were also tried as a triplet and with opposed spins, in r²SCAN+rVV10.", "cells": "The film is modelled by 6 periodic cells, with no surface, which were chosen from 12 for a low energy and a wide gap. First the learned potential PET-MAD-S 1.6 quenched them from the melt at a median of about 70 K/ps, with springs to keep hot anions from pairing. r²SCAN, in an earlier build of our DFT code, then aged each by keeping whichever of over 100 local disturbances lowered it, and r²SCAN+rVV10 relaxed it to zero stress. This record uses 3 of them, with their atoms relaxed again in VASP.", "atoms_in_a_cell": {"Hf": 36, "O": 72}, "check_against_measurements": "These reactions missed our check against the literature, which is thin, and covers only H₂O and H₂ at Si–O, Ge–O, Si–Si and Si–N. With zero-point energies, r²SCAN+rVV10's lowest energies of reaction were 0.5 to 1.6 eV under four measured enthalpies, in silica, a sodium silicate and amorphous silicon, with one sign right. That mean error of 1.1 eV, or 530% of their size, misses both our first mark of 35% and the looser 0.3 eV that replaced it. Looking afterwards, we found each measured value between our lowest and typical ones, so these quickly made cells' most strained bonds are probably weaker than those that such measurements see. Only two of three measured orders were right, as H₂ came out harder to free from silicon than from its nitride. Two barriers met their mark of 25% on average, which says little: H₂'s release from silicon was 36% too high, and SiO₂'s typical barrier for H₂O matched a value that a model only extrapolates from the growth of cracks.", "known_errors": "In 14 such reactions of small molecules, all four functionals put the top too low against CCSD(T), by 0.16 to 0.23 eV on average (12 to 18%). So their agreement doesn't bound the error, and a rate may be 10³ to 10⁴ times too high at 25 °C, though tunnelling would raise the true one. Their energies of reaction were 0.03 to 0.05 eV off (4 to 8%). At 26 bonds in films, none of them a sulphide or selenide, our second DFT code agreed in r²SCAN+rVV10 to about 0.01 eV (1 to 2%). So did a 2×2×2 mesh, but for In₂O₃ and silicon's Si–Si, where it was 0.05 to 0.08 eV higher (3 to 13%). The search can miss the molecule's lowest pose near a bond, which leaves a barrier too low. The rest is by the learned potential. In a cell twice as wide, tops moved by 0.05 eV on average (3%) and products by 0.08 eV (13%), mostly down. The choice of random bonds leaves a typical value unsure by about 0.2 eV (11% of a top, and 27% of an energy of reaction), and a lowest value depends on these cells' few most strained bonds. The search is less sure in a film with a metal. In three of six such cases, twice the effort found a top or products 0.3 to 0.4 eV lower (about half the lowest values' mean size). It moved medians by up to 0.4 eV (45% of their mean size) for H₂O, and by up to 1.9 eV (160%) for HBr in Al₂O₃, so a large molecule's typical values in a dense film mean little.", "definitions": "The molecule H–Y splits across one of the film's bonds M–X, to give M–Y and X–H. Here M is Hf, X is O, and Y is the molecule's S. At a metal, Y usually ends among several cations, of which M is only one and needn't be the nearest, so a film's different bonds can give much the same products. Energies over the free gas include the strain of making room in a cell of fixed volume, which a surface would spare, and which can outweigh the bonds' own energies in a dense film or for a large molecule. The molecule reacts alone, inside the film. A second molecule, a surface, a charge or a radical can lower the barrier greatly. Other reactions, as where H goes to an atom that isn't bonded to M, weren't searched, and may be easier or end lower. These products too may lie lower once they have moved further apart. The top is the path's highest saddle, and the barrier counts from the lowest minimum found before it, which is usually the intact molecule near the bond or bound to M. Its way through the film to that minimum isn't included, and may be the slower step. The potential also proposed other forms of the molecule and of the products near the path's two ends, and the ways between those and the path weren't followed. The energy of reaction is that of the products' lowest form found. Where the film relaxed lower once the gas was taken away, energies count from that. Rates are for one bond, by harmonic transition-state theory, with no tunnelling or back reaction. Only the molecule, M, X and X's own H vibrate, none more softly than 60 cm⁻¹. A prefactor goes with the barrier as given, and so holds the zero-point term. The rate at 1 bar is the rate once there times the chance that a molecule is there, in equilibrium with an ideal gas, and free energies have each gas at 1 bar. The film needn't last at these temperatures.", "search": "The cells have 716 such bonds. The potential searched 24 at random, and 24 more whose tops or products were their cell's lowest in a quicker look at the rest. At the random ones it found other bonds reacting too or instead at 7, the molecule falling apart once it was put there at 5, a saddle at 4, products that didn't last at 4, the molecule splitting at another bond first at 3 and no path at 1. Those counts aren't DFT's.", "summary_eV": {"the lowest top over the free gas": {"r²SCAN+rVV10": 1.21, "r²SCAN": 1.69, "rev-vdW-DF2": 1.37, "PBE0-D3(BJ)": 1.03, "note": "Of the 5 bonds studied, the molecule falls apart with no barrier once it's put there at 2. The lowest start with no barrier lies about 3.9 eV over the free gas, in r²SCAN+rVV10. M and X stay bonded. The path's own end is only 0.09 eV under its top, so the way on to the products' lowest form may pass higher."}, "the barrier at the bond with the lowest top": {"r²SCAN+rVV10": 0.88, "r²SCAN": 0.87, "rev-vdW-DF2": 0.9, "PBE0-D3(BJ)": 0.87, "note": "Of the 5 bonds studied, the molecule falls apart with no barrier once it's put there at 2. M and X stay bonded. The path's own end is only 0.09 eV under its top, so the way on to the products' lowest form may pass higher."}, "the lowest energy of reaction": {"r²SCAN+rVV10": 0.03, "r²SCAN": 0.53, "rev-vdW-DF2": 0.22, "PBE0-D3(BJ)": -0.13, "note": "M and X stay bonded."}, "a typical top over the free gas": {"note": "Of the 3 typical bonds studied, the molecule falls apart with no barrier once it's put there at 2."}, "a typical barrier": {"note": "None is given at a metal, where it would mostly measure dragging a bound molecule from another cation to a crowded bond."}, "a typical energy of reaction": {"r²SCAN+rVV10": 2.97, "r²SCAN": 3.46, "rev-vdW-DF2": 3.11, "PBE0-D3(BJ)": 2.66, "note": "It's over 3 bonds. The potential found a path of this reaction's own at only 9 of 24 random bonds. M and X stay bonded at 2 of them. A doubt at one of them: With the gas taken from the path's start, the film relaxes to a form 1.90 eV over its first, so energies over the bare film may be too high by as much. A doubt at one of them: With the gas taken from the path's start, the film relaxes to a form 0.27 eV over its first, so energies over the bare film may be too high by as much."}}, "methods_agree_on": {"the sign of the lowest energy of reaction": false, "the sign of a typical energy of reaction": true, "the order of the bonds' tops": true, "the order of their energies of reaction": true}, "bonds": [{"cell": 1, "atoms_M_and_X": [26, 39], "chosen_for": "being typical", "outcome": "Once put beside the bond, the molecule falls apart with no barrier. It was let go from a structure that the potential had relaxed with the molecule held together, which is no minimum, and which r²SCAN+rVV10 at 400 eV puts about 6.0 eV over the free gas.", "over_the_free_gas_and_the_bare_film_eV": {"products": {"r²SCAN+rVV10": 4.38, "r²SCAN": 4.87, "rev-vdW-DF2": 4.46, "PBE0-D3(BJ)": 4.09}}, "r²SCAN+rVV10": {"zero-point_energies_to_add_eV": {"products": 0.18}, "bare_film": {"M's_neighbours_Å": "O 2.08, O 2.16, O 2.17, O 2.18, O 2.22, O 2.24, O 2.26, O 2.28", "X's_neighbours_Å": "Hf 2.07, Hf 2.22, Hf 2.25, Hf 2.28", "angles_at_X_from_M_degrees": [90, 97, 100], "distances_Å": {"M–X": 2.28}, "Bader_charges": {"M": 2.64, "X": -1.33}, "gap_at_Γ_eV": {"r²SCAN+rVV10": 4.43, "PBE0-D3(BJ)": 6.33}}, "products": {"distances_Å": {"M–X": 2.85, "M–Y": 2.55, "Y–H": 3.37, "X–H": 1.05}, "Bader_charges": {"M": 2.56, "X": -1.38, "Y": -0.66, "H": 0.63}, "Y's_neighbours_Å": "H 1.35, Hf 2.55, Hf 2.55, Hf 2.63, Hf 2.90, Hf 3.12", "other_bonds_changed": {"made": {"Hf–S(Y)": 3, "Hf–O": 3}, "parted": {"Hf–O": 3, "Hf(M)–O": 1}}, "gap_at_Γ_eV": {"r²SCAN+rVV10": 4.09, "PBE0-D3(BJ)": 5.88}}, "atoms_about_M_in_the_products_Å": "Hf(M) 0.00 0.00 0.00; O 2.04 0.21 -0.01; O -1.12 -1.76 0.05; O 0.73 1.39 -1.40; O -0.72 1.85 0.71; O -1.64 0.35 -1.35; O 0.97 -1.37 -1.50; H(H) 1.37 -1.96 -0.26; S(Y) 0.97 0.14 2.35; O(X) 1.52 -2.30 0.72; O -1.57 -0.72 2.54; Hf -1.68 1.29 2.56; H 0.20 0.40 3.43; Hf 3.40 -1.05 0.81; Hf -0.35 -3.65 0.02; Hf 1.13 -2.44 2.81; O -0.47 -3.40 2.12; O 3.86 -0.77 -1.20; O 3.75 0.89 1.54; Hf 1.28 -2.93 -2.77; Hf 2.69 1.92 2.96; O 3.08 -1.83 2.76; O 1.00 2.91 3.40; O 1.25 -4.30 -1.06; O 4.23 -3.00 0.14; O 2.19 0.61 4.75", "rates": {"25 °C": {"free_energy_of_reaction_eV": 5.06}, "400 °C": {"free_energy_of_reaction_eV": 5.78}, "900 °C": {"free_energy_of_reaction_eV": 6.7}}}, "doubts": ["Some of these results are doubtful; see the notes after them."], "notes_on_the_results": {"doubts": ["With the gas taken from the path's start, the film relaxes to a form 1.90 eV over its first, so energies over the bare film may be too high by as much."]}}, {"cell": 2, "atoms_M_and_X": [16, 76], "chosen_for": "being typical", "outcome": "Once put beside the bond, the molecule falls apart with no barrier. It was let go from a structure that the potential had relaxed with the molecule held together, which is no minimum, and which r²SCAN+rVV10 at 400 eV puts about 3.9 eV over the free gas. The products' lowest form is 0.53 eV under the path's own end. M and X stay bonded in the products.", "over_the_free_gas_and_the_bare_film_eV": {"products": {"r²SCAN+rVV10": 2.14, "r²SCAN": 2.67, "rev-vdW-DF2": 2.27, "PBE0-D3(BJ)": 1.87}}, "r²SCAN+rVV10": {"zero-point_energies_to_add_eV": {"products": 0.21}, "bare_film": {"M's_neighbours_Å": "O 2.02, O 2.04, O 2.04, O 2.07, O 2.16, O 2.33, O 2.48", "X's_neighbours_Å": "Hf 2.01, Hf 2.05, Hf 2.48", "angles_at_X_from_M_degrees": [96, 138], "distances_Å": {"M–X": 2.48}, "Bader_charges": {"M": 2.63, "X": -1.32}, "gap_at_Γ_eV": {"r²SCAN+rVV10": 4.24, "PBE0-D3(BJ)": 6.11}}, "products": {"distances_Å": {"M–X": 2.98, "M–Y": 2.66, "Y–H": 2.5, "X–H": 0.98}, "Bader_charges": {"M": 2.58, "X": -1.34, "Y": -0.63, "H": 0.6}, "Y's_neighbours_Å": "H 1.34, Hf 2.63, Hf 2.66, Hf 2.79, Hf 3.22", "other_bonds_changed": {"made": {"Hf–O": 6, "Hf–S(Y)": 2, "Hf–O(X)": 1}, "parted": {"Hf–O": 7}}, "gap_at_Γ_eV": {"r²SCAN+rVV10": 4.29, "PBE0-D3(BJ)": 6.15}}, "atoms_about_M_in_the_products_Å": "Hf(M) 0.00 0.00 0.00; O 0.46 -1.36 -1.43; O 1.53 -0.88 1.10; O -0.67 1.23 -1.55; O -1.84 -1.04 -0.48; O -0.87 -0.78 1.85; O 1.35 1.74 -0.08; H(H) 0.20 0.64 2.35; S(Y) -1.81 1.54 1.18; O(X) 0.94 1.25 2.54; Hf -2.90 0.69 -1.06; H -1.93 2.79 0.71; Hf 0.85 -2.18 2.71; Hf 3.05 0.20 1.94; O -0.31 3.80 0.49; Hf 0.61 3.37 2.25; O 0.28 -0.74 4.10; Hf -1.78 -0.48 3.77; O -4.22 2.10 -0.09; O 2.80 3.37 1.96; O -3.29 0.85 3.46; Hf 1.03 1.03 4.78; O 3.06 1.18 3.77; Hf -4.51 1.27 1.82; O -1.05 1.24 4.94; O -3.43 3.44 2.53; O 1.37 3.13 4.43", "rates": {"25 °C": {"free_energy_of_reaction_eV": 2.85}, "400 °C": {"free_energy_of_reaction_eV": 3.55}, "900 °C": {"free_energy_of_reaction_eV": 4.43}}}, "doubts": ["Some of these results are doubtful; see the notes after them."], "notes_on_the_results": {"doubts": ["With the gas taken from the path's start, the film relaxes to a form 0.27 eV over its first, so energies over the bare film may be too high by as much."]}}, {"cell": 3, "atoms_M_and_X": [3, 55], "chosen_for": "a low top and low products", "outcome": "The path has 2 saddles. M and X stay bonded in the products.", "over_the_free_gas_and_the_bare_film_eV": {"before the top": {"r²SCAN+rVV10": 0.33, "r²SCAN": 0.82, "rev-vdW-DF2": 0.47, "PBE0-D3(BJ)": 0.16}, "top": {"r²SCAN+rVV10": 1.54, "r²SCAN": 2.02, "rev-vdW-DF2": 1.8, "PBE0-D3(BJ)": 1.22}, "products": {"r²SCAN+rVV10": 0.03, "r²SCAN": 0.53, "rev-vdW-DF2": 0.22, "PBE0-D3(BJ)": -0.13}}, "barrier_eV": {"r²SCAN+rVV10": 1.21, "r²SCAN": 1.2, "rev-vdW-DF2": 1.33, "PBE0-D3(BJ)": 1.07}, "r²SCAN+rVV10": {"zero-point_energies_to_add_eV": {"before the top": 0.1, "top": 0.18, "products": 0.19}, "top's_imaginary_wavenumber_with_the_rest_of_the_film_held_per_cm": 442, "each_step's_start,_saddle_and_end_over_the_path's_start,_at_the_search's_settings,_eV": [[0.0, 0.51, 0.5], [0.5, 1.26, -0.29]], "bare_film": {"M's_neighbours_Å": "O 2.04, O 2.06, O 2.06, O 2.07, O 2.08, O 2.40", "X's_neighbours_Å": "Hf 2.04, Hf 2.08, Hf 2.16", "angles_at_X_from_M_degrees": [106, 147], "distances_Å": {"M–X": 2.08}, "Bader_charges": {"M": 2.65, "X": -1.31}, "gap_at_Γ_eV": {"r²SCAN+rVV10": 4.54, "PBE0-D3(BJ)": 6.44}}, "before the top": {"distances_Å": {"M–X": 2.08, "M–Y": 2.76, "Y–H": 1.38, "X–H": 3.04}, "Bader_charges": {"M": 2.63, "X": -1.31, "Y": -0.39, "H": 0.2}, "Y's_neighbours_Å": "H 1.37, H 1.38, Hf 2.66, Hf 2.76", "other_bonds_changed": {"made": {"Hf–S(Y)": 1}}, "gap_at_Γ_eV": {"r²SCAN+rVV10": 4.24, "PBE0-D3(BJ)": 6.02}}, "top": {"distances_Å": {"M–X": 2.12, "M–Y": 2.66, "Y–H": 2.65, "X–H": 0.97}, "Bader_charges": {"M": 2.61, "X": -1.27, "Y": -0.62, "H": 0.57}, "other_bonds_changed": {"made": {"Hf–S(Y)": 1}, "parted": {"Hf–O(X)": 1}}, "gap_at_Γ_eV": {"r²SCAN+rVV10": 3.83, "PBE0-D3(BJ)": 5.52}}, "products": {"distances_Å": {"M–X": 2.28, "M–Y": 2.67, "Y–H": 3.94, "X–H": 1.0}, "Bader_charges": {"M": 2.61, "X": -1.35, "Y": -0.63, "H": 0.64}, "Y's_neighbours_Å": "H 1.34, Hf 2.67, Hf 2.71, Hf 3.16", "other_bonds_changed": {"made": {"Hf–O": 1, "Hf–S(Y)": 1}}, "gap_at_Γ_eV": {"r²SCAN+rVV10": 4.15, "PBE0-D3(BJ)": 5.89}}, "atoms_about_M_at_the_top_Å": "Hf(M) 0.00 0.00 0.00; O 1.41 1.47 -0.38; O -1.14 1.69 -0.46; O -1.02 -1.27 1.36; O 0.11 0.06 -2.12; O(X) 0.26 -1.93 -0.84; O 0.06 1.54 1.81; H(H) 0.27 -2.42 0.00; S(Y) 2.16 -1.00 1.20; H 1.84 -0.73 2.48; O 3.02 -0.50 -1.11; Hf 3.40 0.98 0.09; Hf -0.84 -1.29 -3.33; O -2.40 -1.90 -2.18; Hf -0.58 -3.25 1.86; Hf 1.49 -3.50 -1.49; O 0.84 -4.02 0.57; O 0.76 -2.62 3.18; O 0.23 -3.10 -3.07; O -2.03 -3.96 0.48", "rates": {"25 °C": {"log10_prefactor_per_s": 11.5, "log10_rate_once_there_per_s": -9.0, "log10_rate_at_1_bar_per_s": -24.8, "its_range_over_the_methods": [-32.7, -19.4], "free_energy_of_reaction_eV": 0.71}, "400 °C": {"log10_prefactor_per_s": 12.4, "log10_rate_once_there_per_s": 3.3, "log10_rate_at_1_bar_per_s": -8.7, "its_range_over_the_methods": [-12.3, -6.4], "free_energy_of_reaction_eV": 1.39}, "900 °C": {"log10_prefactor_per_s": 12.7, "log10_rate_once_there_per_s": 7.5, "log10_rate_at_1_bar_per_s": -3.1, "its_range_over_the_methods": [-5.2, -1.8], "free_energy_of_reaction_eV": 2.25}}}, "doubts": ["Some of these results are doubtful; see the notes after them."], "notes_on_the_results": {"doubts": ["The path's stretches weren't all joined by saddles' own descents, so it may have a further hump."]}}, {"cell": 3, "atoms_M_and_X": [16, 84], "chosen_for": "being typical", "outcome": "The path has one saddle. The products' lowest form is 1.20 eV under the path's own end. M and X stay bonded in the products.", "over_the_free_gas_and_the_bare_film_eV": {"before the top": {"r²SCAN+rVV10": 4.65, "r²SCAN": 5.13, "rev-vdW-DF2": 4.6, "PBE0-D3(BJ)": 4.41}, "top": {"r²SCAN+rVV10": 4.8, "r²SCAN": 5.29, "rev-vdW-DF2": 4.74, "PBE0-D3(BJ)": 4.59}, "products": {"r²SCAN+rVV10": 2.39, "r²SCAN": 2.85, "rev-vdW-DF2": 2.62, "PBE0-D3(BJ)": 2.01}}, "barrier_eV": {"r²SCAN+rVV10": 0.15, "r²SCAN": 0.16, "rev-vdW-DF2": 0.14, "PBE0-D3(BJ)": 0.18}, "r²SCAN+rVV10": {"zero-point_energies_to_add_eV": {"before the top": 0.19, "top": 0.09, "products": 0.2}, "top's_imaginary_wavenumber_with_the_rest_of_the_film_held_per_cm": 638, "bare_film": {"M's_neighbours_Å": "O 1.99, O 2.01, O 2.03, O 2.05, O 2.06", "X's_neighbours_Å": "Hf 2.01, Hf 2.07, Hf 2.10", "angles_at_X_from_M_degrees": [104, 137], "distances_Å": {"M–X": 2.01}, "Bader_charges": {"M": 2.6, "X": -1.3}, "gap_at_Γ_eV": {"r²SCAN+rVV10": 4.54, "PBE0-D3(BJ)": 6.44}}, "before the top": {"distances_Å": {"M–X": 2.03, "M–Y": 2.76, "Y–H": 1.35, "X–H": 2.04}, "Bader_charges": {"M": 2.56, "X": -1.3, "Y": 0.06, "H": -0.01}, "Y's_neighbours_Å": "H 1.35, H 1.36, Hf 2.55, Hf 2.76, Hf 2.91, Hf 3.02, Hf 3.20", "other_bonds_changed": {"made": {"Hf–S(Y)": 3}}, "gap_at_Γ_eV": {"r²SCAN+rVV10": 3.79, "PBE0-D3(BJ)": 5.59}}, "top": {"distances_Å": {"M–X": 2.1, "M–Y": 2.71, "Y–H": 1.51, "X–H": 1.39}, "Bader_charges": {"M": 2.57, "X": -1.28, "Y": -0.27, "H": 0.3}, "other_bonds_changed": {"made": {"Hf–S(Y)": 2}}, "gap_at_Γ_eV": {"r²SCAN+rVV10": 3.89, "PBE0-D3(BJ)": 5.69}}, "products": {"distances_Å": {"M–X": 2.1, "M–Y": 2.4, "Y–H": 4.0, "X–H": 0.98}, "Bader_charges": {"M": 2.52, "X": -1.32, "Y": -0.54, "H": 0.63}, "Y's_neighbours_Å": "H 1.36, Hf 2.40, Hf 2.56, Hf 2.95, Hf 2.97", "other_bonds_changed": {"made": {"Hf–S(Y)": 3, "Hf–O": 1}, "parted": {"Hf–O": 1}}, "gap_at_Γ_eV": {"r²SCAN+rVV10": 4.26, "PBE0-D3(BJ)": 6.1}}, "atoms_about_M_at_the_top_Å": "Hf(M) 0.00 0.00 0.00; O -0.26 -1.32 1.46; O -1.44 1.40 0.12; O -0.47 -1.30 -1.56; O 1.11 1.77 0.05; O(X) 2.01 -0.44 -0.45; H -0.31 1.43 -1.52; H(H) 1.44 0.03 -1.64; S(Y) 0.64 1.05 -2.41; Hf 2.97 1.53 -0.76; O 1.88 -2.87 -0.13; O 2.26 -1.22 2.38; Hf 3.29 -1.68 0.77; Hf -0.54 -0.67 -3.79; O -0.39 3.48 -1.79; O 4.39 0.11 0.14; O 3.72 0.47 -2.35; O 1.58 0.13 -4.20; O 1.78 -2.20 -3.59; O -1.44 1.13 -4.31; O 1.26 3.15 -3.92", "rates": {"25 °C": {"log10_prefactor_per_s": 14.2, "log10_rate_once_there_per_s": 11.6, "log10_rate_at_1_bar_per_s": -78.7, "its_range_over_the_methods": [-86.8, -75.2], "free_energy_of_reaction_eV": 3.09}, "400 °C": {"log10_prefactor_per_s": 13.5, "log10_rate_once_there_per_s": 12.3, "log10_rate_at_1_bar_per_s": -32.9, "its_range_over_the_methods": [-36.5, -31.4], "free_energy_of_reaction_eV": 3.78}, "900 °C": {"log10_prefactor_per_s": 13.3, "log10_rate_once_there_per_s": 12.6, "log10_rate_at_1_bar_per_s": -17.2, "its_range_over_the_methods": [-19.3, -16.3], "free_energy_of_reaction_eV": 4.66}}}}, {"cell": 3, "atoms_M_and_X": [31, 39], "chosen_for": "a low top", "outcome": "The path has one saddle. The products' lowest form is 0.49 eV under the path's own end. M and X stay bonded in the products.", "over_the_free_gas_and_the_bare_film_eV": {"before the top": {"r²SCAN+rVV10": 0.33, "r²SCAN": 0.82, "rev-vdW-DF2": 0.47, "PBE0-D3(BJ)": 0.16}, "top": {"r²SCAN+rVV10": 1.21, "r²SCAN": 1.69, "rev-vdW-DF2": 1.37, "PBE0-D3(BJ)": 1.03}, "products": {"r²SCAN+rVV10": 0.6, "r²SCAN": 1.09, "rev-vdW-DF2": 0.84, "PBE0-D3(BJ)": 0.34}}, "barrier_eV": {"r²SCAN+rVV10": 0.88, "r²SCAN": 0.87, "rev-vdW-DF2": 0.9, "PBE0-D3(BJ)": 0.87}, "r²SCAN+rVV10": {"zero-point_energies_to_add_eV": {"before the top": 0.1, "top": 0.04, "products": 0.18}, "top's_imaginary_wavenumber_with_the_rest_of_the_film_held_per_cm": 342, "bare_film": {"M's_neighbours_Å": "O 1.92, O 2.05, O 2.10, O 2.12, O 2.12, O 2.39, O 2.75", "X's_neighbours_Å": "Hf 2.08, Hf 2.12, Hf 2.13", "angles_at_X_from_M_degrees": [103, 141], "distances_Å": {"M–X": 2.12}, "Bader_charges": {"M": 2.59, "X": -1.35}, "gap_at_Γ_eV": {"r²SCAN+rVV10": 4.54, "PBE0-D3(BJ)": 6.44}}, "before the top": {"distances_Å": {"M–X": 2.19, "M–Y": 2.66, "Y–H": 1.37, "X–H": 3.95}, "Bader_charges": {"M": 2.59, "X": -1.34, "Y": -0.38, "H": 0.19}, "Y's_neighbours_Å": "H 1.37, H 1.37, Hf 2.66, Hf 2.76", "other_bonds_changed": {"made": {"Hf–S(Y)": 1}}, "gap_at_Γ_eV": {"r²SCAN+rVV10": 4.24, "PBE0-D3(BJ)": 6.02}}, "top": {"distances_Å": {"M–X": 2.3, "M–Y": 2.82, "Y–H": 1.58, "X–H": 1.25}, "Bader_charges": {"M": 2.58, "X": -1.31, "Y": -0.5, "H": 0.36}, "other_bonds_changed": {"made": {"Hf–S(Y)": 1}}, "gap_at_Γ_eV": {"r²SCAN+rVV10": 4.3, "PBE0-D3(BJ)": 6.05}}, "products": {"distances_Å": {"M–X": 2.36, "M–Y": 2.58, "Y–H": 4.01, "X–H": 0.98}, "Bader_charges": {"M": 2.56, "X": -1.37, "Y": -0.64, "H": 0.63}, "Y's_neighbours_Å": "H 1.34, Hf 2.58, Hf 2.67", "other_bonds_changed": {"made": {"Hf–S(Y)": 1}}, "gap_at_Γ_eV": {"r²SCAN+rVV10": 3.9, "PBE0-D3(BJ)": 5.59}}, "atoms_about_M_at_the_top_Å": "Hf(M) 0.00 0.00 0.00; O -0.55 -1.56 -0.97; O -0.16 1.60 -1.23; O 1.59 -0.73 1.17; O -2.08 0.34 -0.28; H(H) -0.83 -0.67 1.88; O(X) -0.44 0.48 2.20; O 1.71 -0.34 -1.54; O 2.15 1.69 0.29; S(Y) -1.26 -2.10 1.39; Hf 1.40 -0.30 3.15; Hf -3.47 -1.19 0.09; H -1.72 -2.03 2.65; O -3.51 0.45 1.90; Hf -2.12 0.83 3.47; O 2.02 1.59 3.44; O 0.26 -1.48 4.24; O -3.36 -3.23 -0.26; O -2.39 -1.07 3.96; O -0.19 -4.69 2.30; O -2.85 -3.74 3.13", "rates": {"25 °C": {"log10_prefactor_per_s": 13.7, "log10_rate_once_there_per_s": -1.1, "log10_rate_at_1_bar_per_s": -16.7, "its_range_over_the_methods": [-24.9, -13.8], "free_energy_of_reaction_eV": 1.28}, "400 °C": {"log10_prefactor_per_s": 13.3, "log10_rate_once_there_per_s": 6.7, "log10_rate_at_1_bar_per_s": -5.2, "its_range_over_the_methods": [-8.8, -3.9], "free_energy_of_reaction_eV": 1.94}, "900 °C": {"log10_prefactor_per_s": 13.2, "log10_rate_once_there_per_s": 9.5, "log10_rate_at_1_bar_per_s": -1.1, "its_range_over_the_methods": [-3.1, -0.3], "free_energy_of_reaction_eV": 2.79}}}, "doubts": ["Some of these results are doubtful; see the notes after them."], "notes_on_the_results": {"doubts": ["The path's own end is only 0.09 eV under its top, so the way on to the products' lowest form may pass higher."]}}], "run_times": ["r²SCAN+rVV10 relaxation of the film alone, in VASP, 3 runs (108 atoms): 237 to 592 s each on 16 vCPUs (AMD EPYC, Intel Xeon).", "a search for the reaction's paths with the learned potential PET-MAD and D3(BJ), 3 runs (111 atoms): 7,855 to 9,843 s each on 8 vCPUs (AMD EPYC).", "r²SCAN+rVV10 search for the saddle and its two sides, in VASP, with the learned potential PET-MAD choosing the steps, 5 runs (111 atoms): 1,412 to 16,872 s each on 16 vCPUs (AMD EPYC, Intel Xeon).", "r²SCAN+rVV10 relaxation of the products, in VASP, with the learned potential PET-MAD choosing the steps, 5 runs (111 atoms): 369 to 1,247 s each on 16 vCPUs (AMD EPYC).", "single points in r²SCAN+rVV10, then rev-vdW-DF2, then r²SCAN, then PBE0-D3(BJ), in VASP, 15 runs (3 to 111 atoms): 213 to 5,138 s each on 16 vCPUs (AMD EPYC, Intel Xeon).", "r²SCAN+rVV10 vibrations of the reacting atoms, by finite differences, in VASP, 16 runs (108 to 111 atoms): 815 to 4,237 s each on 16 vCPUs (AMD EPYC, Intel Xeon).", "r²SCAN+rVV10 single points with no spin, opposed spins and as a triplet, in VASP, 8 runs (111 atoms): 1,104 to 2,815 s each on 16 vCPUs (AMD EPYC, Intel Xeon).", "r²SCAN+rVV10 relaxation of the film once the gas is taken out, in VASP, with the learned potential PET-MAD choosing the steps, 5 runs (108 atoms): 523 to 1,626 s each on 16 vCPUs (AMD EPYC, Intel Xeon).", "r²SCAN+rVV10 relaxation and vibrations of the free gas, in VASP (3 atoms): 383 s on 16 vCPUs (AMD EPYC)."]}